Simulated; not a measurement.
{"formula": "KAu5", "space_group": "P6/mmm", "property": "electron–phonon coupling and superconductivity", "method": {"name": "Harmonic phonons and their coupling to the electrons by linear response in PBEsol, with spin–orbit coupling, and then the isotropic Eliashberg equations, with an assumed μ* of 0.13, the conventional value (arXiv:cond-mat/9604124), which we take at the phonons' root mean square energy", "program": "dft", "known_error": "In our tests on 11 heavy superconductors it gave 0.4 to 3.4 times the measured transition temperatures, and typically 0.8 times."}, "notes": ["The mesh of phonons stands for a supercell 11 Å wide. The electrons' smearing of 0.4 eV, with which the phonons were calculated, can hide a weak charge-density wave. For the sums over the Fermi surface, the phonons and their coupling were interpolated onto a much denser mesh.", "A transition temperature of zero means that none was found down to 0.1 K.", "It's in PBEsol since we don't run r²SCAN's linear response with spin–orbit coupling."], "caution": "Some of these results are doubtful; see the notes after them.", "structure": {"cell": {"a": 5.739, "c": 4.498}, "sites": [["K", "1a", 0, 0, 0], ["Au", "2c", "1/3", "2/3", 0], ["Au", "3g", 0.5, 0, 0.5]], "relaxed_in": "r²SCAN", "starting_structure": "a measured one from the Crystallography Open Database"}, "values": {"electron_phonon_coupling_lambda": 0.24, "lambda_by_the_element_that_moves": {"K": 0.01, "Au": 0.23}, "three_lowest_branches_share_of_lambda_percent": 30, "most_strongly_coupled_share_of_the_zone_that_gives_half_of_lambda_percent": 41, "superconducting_temperature_K": 0.0, "superconducting_temperature_at_other_mu_star_K": {"0.10": 0, "0.16": 0}, "superconducting_temperature_anisotropic_K": 0.0, "sommerfeld_coefficient_with_phonon_enhancement_mJ_per_K2_per_mol_of_formula_units": 4.2, "states_of_both_spins_at_fermi_level_per_eV_per_atom": 0.24, "plasma_energy_eV": 5.1, "root_mean_square_fermi_speed_1e6_m_per_s": 0.93, "coupling_weighted_logarithmic_mean_phonon_energy_meV": 7.9, "coupling_weighted_root_mean_square_phonon_energy_meV": 9.2, "lambda_times_mean_square_phonon_energy_meV2": 21, "phonon_energy_below_which_half_of_lambda_lies_meV": 7.5, "highest_phonon_energy_meV": 24}, "ground_state": {"method": "r²SCAN", "program": "dft", "energy_above_hull_meV_per_atom": 0, "magnetic_order": "none"}, "notes_on_the_results": {"notes": ["The values aren't for the structure given, but for the one to which it relaxes again in PBEsol without spin–orbit coupling, where its volume is 2.9% smaller.", "With an eighth of the points on the mesh for the Fermi surface, λ comes out 3% higher. The full mesh's density of states is within 3% of the converged one. The phonons' own mesh wasn't refined. At q = (0, 0, 0.5) and q = (0.5, 0, 0.5) in the reciprocal axes of the cell that is given, where a distortion would double the primitive cell, the phonons are merely interpolated, so an instability there could be missed."]}, "run_times": {"this_property": ["PBEsol single point, 2 runs (6 atoms): 4 s (80 k-points) and 8 s (891 k-points) on 4 vCPUs (AMD EPYC).", "PBEsol relaxation (6 atoms, 441 k-points, 5 steps): 9 s on 4 vCPUs (AMD EPYC).", "PBEsol+SOC DFPT electron–phonon coupling with its ground state, Boltzmann resistivity and Eliashberg equations (6 atoms, 324 k-points, 12-point q-mesh, 6,144-point fine k- and q-mesh): 15 min on 60 vCPUs (Intel Xeon).", "Together these used 15 vCPU-hours."]}}